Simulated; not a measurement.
{"material": "amorphous SiO₂/largely crystalline HfO₂ with an oxide layer of 50% Ba and 50% Ca", "family": "dipole layers between amorphous silica and largely crystalline hafnia", "design": {"dopant": "Ca", "codopant": "Ba", "share": 50}, "added_cations_1e14_per_cm2": {"Ba": 3.63, "Ca": 3.63}, "method": "Learned potentials made this structure. NEP89 quenched the two films, and PET-MAD relaxed them, and then, with every mass set to 25 u, melted the middle of the stack at 5000 K, held it at 3200 K for 4.5 ps, cooled it to 1400 K in 9 ps and then to 100 K, and relaxed it. r²SCAN at 500 eV (PAW, Γ point, dipole correction) then relaxed it for up to 12 steps, towards 0.12 eV/Å. Atoms tagged 0 stayed where the potentials put them, and those tagged 2 moved as one body. The undoped stacks' and crystalline oxides' values were calculated beforehand in the DFT code, with the same PAW files. A threshold shift is the vacuum step of a blank, which is the same stack with a layer of HfO₂, less this stack's.", "check_against_measurements": "This method missed its check: for six elements, differences between mean shifts were 0.32 V off, where 0.25 was allowed and predicting no change gives 0.44. That supports a large change's direction, and not its size. The other quantities are unchecked. No measured shift was compared for Ba. No measured shift was compared for Ca.", "limits": "There is no silicon channel, gate metal or fixed charge, and the layer was put at the interface by hand. The potentials have no explicit long-range electrostatics. PET-MAD's energies favour large dipoles more than r²SCAN's do, so it probably exaggerates differences between layers. The slab's free faces can set its gap. The melt's height is fixed by an assumed volume for each oxide, which the added thickness mostly repeats.", "note": "This is one small glass. Its step scatters from glass to glass by 0.6 to 1.2 V, depending on the layer, so only the mean of many is a prediction. A state's shares are as the DFT code divides it among the atoms, and another division would give other shares.", "zero_of_the_shifts": "The blank only adds HfO₂ to HfO₂, which should shift nothing, yet its vacuum step lies 0.26 ± 0.05 V from that of the stack with no layer, for an unknown cause. So the zero of these shifts is unsure by about that much, and those from the blank were mostly more negative than the measured ones.", "threshold_shift_of_all_cells_V": {"mean": -1.093, "standard_error": 0.077, "cells": 128, "mean_from_the_stack_with_no_layer": -0.828}, "r2SCAN": {"vacuum_step_hafnia_less_silica_eV": 0.012, "slab_gap_eV": 3.892, "highest_filled_state_shares": {"O": 0.95, "Si": 0.0, "Hf": 0.05, "Ca": 0.0, "Ba": 0.0}, "lowest_empty_state_shares": {"O": 0.63, "Si": 0.15, "Hf": 0.07, "Ca": 0.11, "Ba": 0.05}, "threshold_shift_V": -1.01, "largest_force_left_eV_per_angstrom": 0.083, "dopants": {"Ba": {"effective_coordination_number": 6.0, "oxygen_bond_angstrom": 2.7, "share_of_its_oxygens_on_Si": 0.6, "share_of_its_oxygens_on_Hf": 0.6}, "Ca": {"effective_coordination_number": 4.24, "oxygen_bond_angstrom": 2.305, "share_of_its_oxygens_on_Si": 0.87, "share_of_its_oxygens_on_Hf": 0.2}}, "Si_O_Si_bridges": 41, "oxygens_on_one_Si": 14, "O_O_bonds": 0}, "structure_from_the_learned_potentials": {"cell_angstrom": [10.5, 10.5, 29.0], "elements": "O O Si Si Si Si O Si O O O Si O O O O O O O O Si Si Si Si O O O O O O O Si O O O O O O Si O Si O O O Si Si Si Si O O Si Si Si O O O Si O O O O O O Si Si Si O O O O O O Hf O O O Hf O Hf O O Hf Hf O Hf O O O O Hf O Hf Hf O O O O O O O O O O O O O O O O Hf O O Hf Hf O Hf O O O O Hf Hf Hf O Hf Hf Hf Hf O O O O O O Hf O O O O Hf Hf O O Hf Ca Ba O Ca O O Ba O Ba O Ca O O O Ba Ca", "tags": "0100001111100111010100100100001000100110110110111110111110110001001100001121112222212221222111221122212121111112122221121212122112112221121121211111111111111111", "positions_angstrom": [[1.488, 1.186, 6.823], [3.666, 1.605, 9.586], [5.208, 3.607, 6.167], [2.001, 6.512, 8.388], [0.108, 1.765, 7.517], [2.524, 10.424, 6.597], [0.703, 2.905, 11.524], [9.987, 9.392, 11.127], [3.611, 3.541, 11.681], [3.208, 0.834, 11.922], [8.739, 2.296, 10.621], [10.142, 4.735, 7.817], [2.964, 9.984, 8.116], [4.536, 9.711, 10.286], [8.161, 7.052, 9.628], [4.3, 8.681, 15.215], [0.076, 7.246, 5.023], [3.708, 0.753, 14.724], [6.92, 10.474, 6.035], [4.984, 9.696, 12.937], [5.449, 0.636, 6.369], [6.545, 5.991, 6.308], [4.589, 4.908, 11.585], [3.738, 6.014, 6.032], [5.057, 3.62, 7.783], [6.816, 3.9, 9.675], [7.717, 6.801, 5.553], [5.443, 2.107, 5.69], [2.614, 6.814, 5.199], [1.752, 9.341, 5.665], [2.141, 6.868, 9.986], [5.653, 4.68, 8.846], [9.348, 0.839, 7.008], [1.266, 7.563, 7.392], [10.225, 8.852, 9.604], [9.539, 5.99, 6.997], [3.376, 6.123, 7.617], [2.727, 8.649, 11.887], [10.348, 1.879, 10.668], [9.103, 8.836, 6.138], [3.843, 9.814, 11.783], [0.298, 1.702, 9.118], [10.342, 3.314, 7.037], [10.39, 0.42, 11.417], [8.27, 3.848, 10.306], [9.23, 7.217, 5.952], [4.094, 2.047, 11.104], [4.837, 10.078, 14.595], [4.642, 5.191, 9.957], [9.332, 4.378, 9.162], [9.665, 0.48, 14.87], [4.172, 0.146, 8.994], [9.77, 8.072, 13.756], [8.637, 4.758, 11.572], [8.533, 7.051, 13.566], [1.45, 6.212, 12.496], [2.508, 7.046, 11.626], [7.96, 9.428, 8.232], [0.717, 0.649, 14.657], [8.311, 9.28, 10.949], [6.523, 4.466, 5.741], [3.907, 4.44, 5.604], [3.986, 0.092, 5.85], [8.575, 8.539, 9.421], [1.427, 7.761, 5.775], [8.323, 10.082, 6.806], [5.975, 4.919, 12.34], [3.904, 6.325, 12.022], [5.176, 6.732, 5.842], [1.083, 5.178, 8.428], [6.45, 5.825, 7.959], [5.37, 0.556, 7.989], [7.437, 1.582, 19.778], [4.854, 5.942, 18.234], [7.494, 4.296, 22.154], [9.173, 0.324, 16.413], [4.746, 7.177, 16.603], [1.653, 3.09, 19.083], [7.495, 8.077, 23.533], [0.499, 6.83, 21.952], [3.994, 4.302, 22.164], [5.745, 5.413, 22.438], [3.992, 8.08, 23.539], [1.685, 0.047, 20.175], [5.745, 0.169, 22.446], [0.494, 4.301, 22.164], [9.244, 1.531, 23.926], [5.875, 0.37, 20.276], [2.243, 1.536, 23.933], [3.994, 2.832, 23.557], [5.744, 1.533, 23.924], [0.065, 8.989, 19.972], [6.0, 4.349, 17.541], [7.65, 5.742, 18.079], [2.244, 9.228, 23.97], [2.244, 3.981, 23.977], [9.347, 2.52, 19.312], [5.768, 2.796, 16.008], [9.241, 3.976, 23.975], [0.497, 9.555, 22.154], [3.987, 1.583, 21.97], [8.852, 8.107, 19.621], [2.243, 6.786, 23.917], [3.797, 8.375, 18.4], [7.493, 1.578, 21.968], [9.047, 5.346, 20.253], [9.129, 9.578, 14.127], [5.768, 5.641, 20.441], [7.047, 0.621, 18.01], [2.316, 4.834, 18.198], [0.34, 5.001, 17.584], [3.982, 6.831, 21.953], [7.446, 6.742, 19.884], [0.496, 8.078, 23.538], [5.746, 9.224, 23.965], [2.244, 0.174, 22.451], [7.494, 9.551, 22.147], [2.817, 6.295, 16.617], [0.409, 8.939, 18.146], [3.992, 9.555, 22.154], [7.455, 1.51, 16.257], [0.494, 2.831, 23.558], [5.337, 9.797, 18.54], [9.245, 6.781, 23.906], [0.625, 1.712, 19.936], [9.244, 5.412, 22.438], [2.244, 5.418, 22.442], [4.28, 6.97, 19.854], [5.931, 8.192, 19.892], [5.747, 3.978, 23.976], [6.715, 3.248, 19.12], [6.175, 8.517, 17.214], [5.742, 6.784, 23.904], [0.496, 1.583, 21.971], [7.494, 2.829, 23.554], [2.518, 5.81, 19.913], [9.434, 0.193, 20.303], [9.243, 9.222, 23.963], [3.983, 3.668, 17.712], [3.874, 2.216, 16.298], [9.246, 0.168, 22.447], [2.506, 3.314, 15.286], [7.492, 6.825, 21.95], [9.165, 4.368, 18.45], [0.349, 5.068, 10.972], [2.024, 9.453, 16.417], [10.462, 8.399, 12.276], [1.623, 5.651, 14.924], [5.89, 5.697, 15.894], [8.089, 3.414, 16.828], [7.296, 0.632, 12.458], [0.286, 7.613, 14.908], [7.606, 4.574, 14.28], [6.277, 0.187, 15.045], [7.368, 6.692, 11.652], [4.089, 0.576, 17.485], [5.62, 1.904, 11.387], [8.64, 1.712, 14.424], [8.721, 8.217, 16.886], [1.962, 2.028, 13.515]]}, "structure_after_r2SCAN": {"cell_angstrom": [10.5, 10.5, 29.0], "elements": "O O Si Si Si Si O Si O O O Si O O O O O O O O Si Si Si Si O O O O O O O Si O O O O O O Si O Si O O O Si Si Si Si O O Si Si Si O O O Si O O O O O O Si Si Si O O O O O O Hf O O O Hf O Hf O O Hf Hf O Hf O O O O Hf O Hf Hf O O O O O O O O O O O O O O O O Hf O O Hf Hf O Hf O O O O Hf Hf Hf O Hf Hf Hf Hf O O O O O O Hf O O O O Hf Hf O O Hf Ca Ba O Ca O O Ba O Ba O Ca O O O Ba Ca", "tags": "0100001111100111010100100100001000100110110110111110111110110001001100001121112222212221222111221122212121111112122221121212122112112221121121211111111111111111", "positions_angstrom": [[1.488, 1.186, 6.823], [3.62, 1.621, 9.508], [5.208, 3.607, 6.167], [2.001, 6.512, 8.388], [0.108, 1.765, 7.517], [2.524, 10.424, 6.597], [0.616, 3.014, 11.47], [9.921, 9.5, 11.188], [3.455, 3.636, 11.534], [3.012, 0.924, 11.824], [8.68, 2.315, 10.6], [10.142, 4.735, 7.817], [2.964, 9.984, 8.116], [4.487, 9.753, 10.318], [8.218, 7.096, 9.632], [3.958, 8.905, 15.208], [0.076, 7.246, 5.023], [3.444, 0.976, 14.656], [6.92, 10.474, 6.035], [4.773, 9.85, 12.96], [5.449, 0.636, 6.369], [6.545, 5.991, 6.308], [4.47, 4.969, 11.53], [3.738, 6.014, 6.032], [5.057, 3.62, 7.783], [6.789, 3.898, 9.681], [7.717, 6.801, 5.553], [5.443, 2.107, 5.69], [2.614, 6.814, 5.199], [1.752, 9.341, 5.665], [2.088, 6.909, 9.965], [5.653, 4.68, 8.846], [9.348, 0.839, 7.008], [1.266, 7.563, 7.392], [10.231, 8.929, 9.684], [9.539, 5.99, 6.997], [3.376, 6.123, 7.617], [2.588, 8.74, 11.84], [10.292, 1.936, 10.653], [9.103, 8.836, 6.138], [3.689, 9.921, 11.764], [0.264, 1.701, 9.116], [10.342, 3.314, 7.037], [10.364, 0.517, 11.459], [8.244, 3.871, 10.307], [9.23, 7.217, 5.952], [3.941, 2.118, 11.038], [4.55, 10.28, 14.597], [4.642, 5.275, 9.913], [9.305, 4.393, 9.15], [9.358, 0.672, 14.917], [4.172, 0.146, 8.994], [9.457, 8.232, 13.797], [8.57, 4.804, 11.562], [8.217, 7.248, 13.481], [1.318, 6.347, 12.477], [2.407, 7.131, 11.615], [7.96, 9.428, 8.232], [0.407, 0.828, 14.678], [8.258, 9.394, 10.92], [6.523, 4.466, 5.741], [3.907, 4.44, 5.604], [3.986, 0.092, 5.85], [8.596, 8.596, 9.454], [1.427, 7.761, 5.775], [8.323, 10.082, 6.806], [5.836, 4.95, 12.316], [3.8, 6.395, 11.963], [5.176, 6.732, 5.842], [1.083, 5.178, 8.428], [6.45, 5.825, 7.959], [5.37, 0.556, 7.989], [7.024, 1.8, 19.779], [4.442, 6.164, 18.219], [7.051, 4.579, 22.14], [8.865, 0.538, 16.457], [4.38, 7.38, 16.588], [1.187, 3.352, 19.05], [7.052, 8.36, 23.518], [0.056, 7.113, 21.937], [3.551, 4.584, 22.149], [5.302, 5.695, 22.423], [3.549, 8.363, 23.524], [1.222, 0.301, 20.162], [5.302, 0.451, 22.431], [0.051, 4.584, 22.149], [8.801, 1.814, 23.911], [5.436, 0.628, 20.244], [1.8, 1.819, 23.919], [3.551, 3.115, 23.542], [5.301, 1.816, 23.909], [-0.383, 9.218, 19.999], [5.589, 4.567, 17.556], [7.24, 5.956, 18.073], [1.801, 9.511, 23.955], [1.801, 4.263, 23.962], [8.907, 2.789, 19.303], [5.416, 2.98, 16.023], [8.798, 4.259, 23.96], [0.054, 9.838, 22.139], [3.544, 1.866, 21.956], [8.388, 8.393, 19.595], [1.8, 7.068, 23.902], [3.406, 8.601, 18.354], [7.05, 1.861, 21.954], [8.631, 5.617, 20.234], [8.841, 9.742, 14.186], [5.338, 5.894, 20.417], [6.687, 0.812, 18.002], [1.914, 5.069, 18.185], [-0.057, 5.254, 17.517], [3.539, 7.114, 21.938], [7.016, 6.99, 19.874], [0.053, 8.361, 23.524], [5.303, 9.507, 23.95], [1.801, 0.457, 22.436], [7.051, 9.834, 22.132], [2.439, 6.496, 16.579], [0.052, 9.066, 18.2], [3.55, 9.838, 22.139], [7.112, 1.715, 16.275], [0.051, 3.114, 23.543], [4.956, 10.012, 18.532], [8.802, 7.064, 23.891], [0.174, 1.965, 19.929], [8.801, 5.695, 22.423], [1.801, 5.701, 22.428], [3.855, 7.209, 19.837], [5.492, 8.445, 19.894], [5.304, 4.261, 23.961], [6.281, 3.449, 19.094], [5.809, 8.703, 17.223], [5.299, 7.067, 23.889], [0.053, 1.866, 21.956], [7.051, 3.112, 23.539], [2.094, 6.057, 19.883], [8.991, 0.464, 20.28], [8.8, 9.504, 23.949], [3.568, 3.884, 17.671], [3.508, 2.426, 16.278], [8.803, 0.451, 22.432], [2.138, 3.468, 15.215], [7.05, 7.107, 21.935], [8.785, 4.622, 18.442], [0.268, 5.174, 10.956], [1.66, 9.604, 16.453], [10.301, 8.558, 12.406], [1.225, 5.761, 14.974], [5.52, 5.898, 15.876], [7.738, 3.637, 16.816], [7.114, 0.692, 12.468], [-0.109, 7.694, 14.975], [7.322, 4.782, 14.393], [5.991, 0.369, 15.056], [7.232, 6.679, 11.571], [3.694, 0.78, 17.44], [5.45, 1.981, 11.393], [8.33, 1.883, 14.436], [8.359, 8.425, 16.917], [1.72, 2.106, 13.484]]}, "run_times": ["melt and quench of 2 cells with the learned potential PET-MAD, 64 runs (160 atoms): 1,966 to 6,242 s each on 4 vCPUs (AMD EPYC, Intel Xeon).", "r²SCAN relaxation, 128 runs (160 atoms): 118 to 1,112 s each on 16 vCPUs (AMD EPYC, Intel Xeon).", "HSE06 single point, 4 runs (160 atoms): 519 to 1,405 s each on 16 vCPUs (AMD EPYC, Intel Xeon)."]}